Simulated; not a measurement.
{"formula": "C13H22N2O2", "space_group": "P-1", "property": "effective masses", "method": {"name": "r²SCAN+rVV10 without spin–orbit coupling or phonons, as the bare bands' conductivity masses, averaged over each edge's carriers at 300 K", "program": "The DFT code and BoltzTraP2 26.3.1"}, "notes": ["A carrier's mass is the harmonic mean over directions.", "The distance to the next band is the least at one k-point, among the states within 0.1 eV of the edge.", "Values are capped at 50 mₑ. A heavier mass is only rough, and the interpolation's noise can make it far too light.", "Coordinates of k are in the reciprocal axes of the conventional cell.", "The remaining notes are on the crystal's structure and ground state.", "In a crystal of molecules, the gap in r²SCAN+rVV10 was typically 35 to 45% narrower than by G₀W₀ in our tests."], "caution": "Some of these results are doubtful; see the notes after them.", "values": {"electron_mass_mₑ": 3.5, "electron_masses_by_direction_mₑ": {"at 14° from b": 1.4, "at 15° from the normal to the bc plane": 6.6, "normal to the ab plane": "over 50"}, "electron_density_of_states_mass_mₑ": 4.9, "effective_density_of_conduction_states_at_300_K_per_cm3": 2.8e+20, "conduction_bottom_at": "zone-boundary point k = (0, 0.5, 0.5)", "distance_to_the_next_conduction_band_eV": 0.32, "hole_mass_mₑ": 7.8, "hole_masses_by_direction_mₑ": {"along a": 2.7, "at 12° from [1−1−1]": "over 50", "at 4° from [01−1]": "over 50"}, "hole_density_of_states_mass_mₑ": 11, "effective_density_of_valence_states_at_300_K_per_cm3": 9.3e+20, "valence_top_at": "zone-boundary point k = (0.5, 0, 0)", "distance_to_the_next_valence_band_eV": 0.0}, "structure": {"cell": {"a": 4.888, "b": 11.368, "c": 12.426, "alpha": 62.2, "beta": 83.63, "gamma": 82.28}, "sites": [["C", "2i", 0.0147, 0.3087, 0.1452], ["C", "2i", 0.0225, 0.092, 0.1314], ["C", "2i", 0.06, 0.1566, 0.2114], ["C", "2i", 0.226, 0.2724, 0.9282], ["C", "2i", 0.2285, 0.2758, 0.7309], ["C", "2i", 0.2306, 0.1241, 0.0231], ["C", "2i", 0.2653, 0.3805, 0.5029], ["C", "2i", 0.3588, 0.359, 0.9674], ["C", "2i", 0.3836, 0.8563, 0.4837], ["C", "2i", 0.4033, 0.2815, 0.6203], ["C", "2i", 0.4233, 0.3802, 0.3903], ["C", "2i", 0.4505, 0.1412, 0.6288], ["C", "2i", 0.4661, 0.2397, 0.4014], ["H", "2i", 0.0177, 0.6511, 0.7894], ["H", "2i", 0.0093, 0.3125, 0.9106], ["H", "2i", 0.0329, -0.0166, 0.1858], ["H", "2i", 0.0868, 0.8804, 0.7094], ["H", "2i", 0.0555, 0.3533, 0.5085], ["H", "2i", 0.1715, 0.6596, 0.9069], ["H", "2i", 0.1863, 0.8755, 0.9025], ["H", "2i", 0.1795, 0.8231, 0.489], ["H", "2i", 0.1863, 0.0711, 0.9738], ["H", "2i", 0.2669, 0.1277, 0.2468], ["H", "2i", 0.244, 0.4807, 0.4956], ["H", "2i", 0.2489, 0.1048, 0.6363], ["H", "2i", 0.264, 0.2046, 0.4067], ["H", "2i", 0.3146, 0.4496, 0.3087], ["H", "2i", 0.334, 0.4401, 0.0807], ["H", "2i", 0.347, 0.9571, 0.4757], ["H", "2i", 0.3739, 0.5824, 0.6214], ["H", "2i", 0.4405, 0.0868, 0.0542], ["H", "2i", 0.3941, 0.688, 0.3788], ["H", "2i", 0.4218, 0.7593, 0.6801], ["H", "2i", 0.4443, 0.9267, 0.2881], ["H", "2i", 0.4304, 0.7032, 0.1997], ["O", "2i", 0.0213, 0.7397, 0.2557], ["O", "2i", 0.4366, 0.5822, 0.092], ["N", "2i", 0.2513, 0.3708, 0.066], ["N", "2i", 0.3639, 0.2852, 0.8146]], "relaxed_in": "r²SCAN+rVV10", "starting_structure": "a measured one from the Crystallography Open Database"}, "ground_state": {"method": "r²SCAN+rVV10", "program": "dft", "energy_above_hull_meV_per_atom": 86, "magnetic_order": "none"}, "notes_on_the_results": {"notes": ["Electrons, whose edge lies at the zone-boundary point k = (0, 0.5, 0.5): 1.44 mₑ at 14° from b, 6.60 at 15° from the normal to the bc plane and 350 normal to the ab plane, with a harmonic mean of 3.53. Their density-of-states mass, with all bands and valleys, is 4.94 mₑ. At the edge's own wavevector, the next band lies 0.55 eV higher. Among the states within 0.1 eV of the edge, that vertical distance falls to about 0.32 eV.", "Holes, whose edge lies at the zone-boundary point k = (0.5, 0, 0): 2.66 mₑ along a, 260 at 12° from [1−1−1] and 450 at 4° from [01−1], with a harmonic mean of 7.84. Their density-of-states mass, with all bands and valleys, is 11.1 mₑ. At the edge's own wavevector, the next band lies 0.01 eV lower. Among the states within 0.1 eV of the edge, that vertical distance falls to zero.", "HSE06 puts the valence top at Γ, so the holes' masses may differ from these.", "The remaining notes are on the crystal's structure and ground state.", "Its volume ends 8% smaller than in the measured structure from which it began. The calculation leaves out thermal and zero-point expansion."], "on_the_method": {"known_error": "We have no test on crystals of molecules or on bands as narrow as its electrons' and holes', whose masses depend strongly on the functional, and whose real carriers often hop as small polarons."}}, "run_times": {"this_property": ["r²SCAN+rVV10 single point with band energies, 5 runs (78 atoms, 16 k-points): from 10 s (bands at 1 k-point) to 89 s (bands at 302 k-points) on 16 vCPUs, summing to 3.6 min.", "BoltzTraP2, band interpolation and Boltzmann transport (78 atoms, 7 bands, 320 irreducible k-points): 3 s on 4 vCPUs (Intel Xeon).", "Together these used 58 vCPU-minutes."]}}